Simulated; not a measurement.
{"formula": "IrGe", "space_group": "Pnma", "property": "relaxed structure and ground state", "method": {"name": "PBEsol", "program": "VASP 6.6.1", "in_general": "The crystal is relaxed with density functional theory in VASP, a plane-wave PAW code, using PBEsol, a GGA functional, with spin. DFT starts from a learned potential's guess (PET-MAD or PET-OMat) where that lies near the starting structure, and from the starting structure too where the guess goes far. A few collinear magnetic orders are tried wherever a moment survives, and the relaxation keeps the starting symmetry unless such an order lowers it. All this is at 0 K, for perfectly ordered crystals, without zero-point energy, spin–orbit coupling, a Hubbard U or long-range dispersion forces. VASP gives the energies, forces and stresses, and our own optimiser moves the atoms and the cell, with the stress corrected for the finite cutoff."}, "values": {"volume_Å3_per_atom": 15.44, "density_g_per_cm3": 14.24, "formation_energy_eV_per_atom": -0.324, "band_gap_eV": 0.0, "magnetic_order": "none"}, "structure": {"cell": {"a": 5.545, "b": 3.571, "c": 6.24}, "sites": [["Ir", "4c", 0.0042, 0.25, 0.2063], ["Ge", "4c", 0.1909, 0.25, 0.5792]], "relaxed_in": "PBEsol", "starting_structure": "a measured one from the Crystallography Open Database", "before_relaxation": {"space_group": "Pnma", "cell": {"a": 5.611, "b": 3.49, "c": 6.281}, "sites": [["Ir", "4c", 0.01, 0.25, 0.192], ["Ge", "4c", 0.185, 0.25, 0.59]]}}, "measured": ["Measured at an unlisted temperature: a = 5.611 Å, b = 3.490 Å and c = 6.281 Å (Wyckoff, Crystal Structures, volume 1, 1963; COD 9008933). The relaxed volume is 0.5% larger. In the measured cell, the relaxed fractional coordinates put every atom within 0.10 Å of its measured place."], "notes_on_the_results": {"notes": ["Relaxed IrGe: space group Pnma, 8 atoms in the primitive cell, 15.44 Å³ per atom, 14.24 g/cm³", "Neighbours: Ir has 6 Ge at 2.48 to 2.58 Å and 4 Ir (2 at 2.83 and 2 at 3.13 Å). Ge has 6 Ir at 2.48 to 2.58 Å and 2 Ge at 2.94 Å.", "Formation energy: −0.324 eV per atom, from fcc Ir (space group Fm-3m) and Ge (space group Fd-3m).", "Magnetism: no moments. No lower state came from starting with parallel spins.", "Band gap (PBEsol): none, so it is a metal. The density of states at the Fermi level, averaged over about 0.1 eV, is 0.57 per eV per atom."]}, "run_times": {"this_calculation": ["VASP, PBEsol single point, 4 runs (8 atoms): from 23 s (54 k-points, spin-polarised, light settings) to 87 s (400 k-points) on 16 vCPUs, summing to 3.3 min.", "The learned potential PET-OMat, finite-difference Hessian to precondition DFT's relaxation, 2 runs (8 atoms): 8 to 9 s each on 4 vCPUs.", "VASP, PBEsol relaxation, 2 runs (8 atoms): 89 s (168 k-points, 4 steps) and 2.4 min (400 k-points, 3 steps) on 16 vCPUs.", "VASP, PBEsol single point with band energies (8 atoms, 360 k-points, bands at 176 k-points): 1.8 min on 16 vCPUs (Intel Xeon).", "Together these used 2.4 vCPU-hours."]}}